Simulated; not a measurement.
{"formula": "Sr3TaN3", "space_group": "P6_3/m", "property": "effective masses", "method": {"name": "r²SCAN without spin–orbit coupling or phonons, as the bare bands' conductivity masses, averaged over each edge's carriers at 300 K", "program": "The DFT code and BoltzTraP2 26.3.1", "known_error": "In our tests against HSE06 with spin–orbit coupling, r²SCAN's mean masses were 8% off for the electrons of 12 semiconductors and 13% off for the holes of nine, which were mostly too light."}, "notes": ["A carrier's mass is the harmonic mean over directions.", "The distance to the next band is the least at one k-point, among the states within 0.1 eV of the edge.", "Coordinates of k are in the reciprocal axes of the conventional cell.", "The remaining notes are on the crystal's structure and ground state.", "The gap in r²SCAN is typically 20 to 30% too narrow, by our tests."], "caution": "Some of these results are doubtful; see the notes after them.", "values": {"electron_mass_mₑ": 1.5, "electron_masses_by_direction_mₑ": {"in the ab plane": 3.2, "along c": 0.71}, "electron_density_of_states_mass_mₑ": 3.7, "effective_density_of_conduction_states_at_300_K_per_cm3": 1.8e+20, "conduction_bottom_at": "near k = (0, 0, 0.46)", "distance_to_the_next_conduction_band_eV": 0.0, "hole_mass_mₑ": 1.3, "hole_masses_by_direction_mₑ": {"in the ab plane": 46, "along c": 0.43}, "hole_density_of_states_mass_mₑ": 9.3, "effective_density_of_valence_states_at_300_K_per_cm3": 7.1e+20, "valence_top_at": "H", "distance_to_the_next_valence_band_eV": 0.0}, "structure": {"cell": {"a": 7.901, "c": 5.482}, "sites": [["Sr", "6h", 0.357, 0.1147, 0.25], ["Ta", "2c", "1/3", "2/3", 0.25], ["N", "6h", 0.1328, 0.74, 0.25]], "relaxed_in": "r²SCAN", "starting_structure": "a calculated one from the Alexandria database"}, "ground_state": {"method": "r²SCAN", "program": "dft", "energy_above_hull_meV_per_atom": 92, "magnetic_order": "none"}, "notes_on_the_results": {"notes": ["Two bands meet at the valence top, to within 5 meV.", "A check of the slopes at some points suggests that the interpolation makes the electrons about 9% too light."]}, "run_times": {"this_property": ["r²SCAN single point with band energies, 2 runs (14 atoms, 45 k-points): 9 s (bands at 2 k-points) and 12 s (bands at 30 k-points) on 4 vCPUs.", "r²SCAN single point with band energies, 5 runs (14 atoms, 45 k-points): from 9 s (bands at 180 k-points) to 22 s (bands at 320 k-points) on 16 vCPUs (AMD EPYC), summing to 75 s.", "BoltzTraP2, band interpolation and Boltzmann transport (14 atoms, 4 bands, 667 irreducible k-points): 27 s on 4 vCPUs (AMD EPYC).", "Together these used 23 vCPU-minutes."]}}